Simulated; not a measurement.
{"formula": "AgZn", "space_group": "Pm-3m", "property": "electron–phonon coupling and superconductivity", "method": {"name": "Harmonic phonons and their coupling to the electrons by linear response in r²SCAN, without spin–orbit coupling, and then the isotropic Eliashberg equations, with an assumed μ* of 0.13, the conventional value (arXiv:cond-mat/9604124), which we take at the phonons' root mean square energy", "program": "dft", "known_error": "In our tests on 39 superconductors it gave 0.3 to 5.5 times the measured transition temperature, and typically 1.3 times, on 20 its λ was typically 1.5 times the value inferred from experiment, and a few metals that hardly superconduct, or don't, got transitions of up to 12 K."}, "notes": ["The mesh of phonons stands for a supercell 16 Å wide. The electrons' smearing of 0.4 eV, with which the phonons were calculated, can hide a weak charge-density wave. For the sums over the Fermi surface, the phonons and their coupling were interpolated onto a much denser mesh.", "A transition temperature of zero means that none was found down to 0.1 K.", "Our own script gets the gap at 0 K, which is Δ and not 2Δ, from the isotropic transition by Mitrović's fit, the coherence length from that gap, and the penetration depth from λ and the plasma energy, as means over directions for a crystal without defects.", "The remaining notes are on the crystal's structure and ground state.", "A real form can lie above another if it is made at high pressure or temperature. DFT can also misrank two forms, as r²SCAN puts rutile above anatase, and hcp Co above bcc."], "caution": "Some of these results are doubtful; see the notes after them.", "structure": {"cell": {"a": 3.141}, "sites": [["Ag", "1a", 0, 0, 0], ["Zn", "1b", 0.5, 0.5, 0.5]], "relaxed_in": "r²SCAN", "starting_structure": "a measured one from the Crystallography Open Database"}, "values": {"electron_phonon_coupling_lambda": 0.4, "lambda_by_the_element_that_moves": {"Ag": 0.22, "Zn": 0.17}, "three_lowest_branches_share_of_lambda_percent": 72, "most_strongly_coupled_share_of_the_zone_that_gives_half_of_lambda_percent": 37, "superconducting_temperature_K": 0.15, "superconducting_temperature_at_other_mu_star_K": {"0.10": 0.35, "0.16": 0}, "superconducting_temperature_anisotropic_K": 0.16, "superconducting_temperature_by_mcmillans_formula_K": 0.18, "superconducting_temperature_by_allen_and_dynes_formula_K": 0.18, "superconducting_gap_meV": 0.022, "london_penetration_depth_nm": 24, "coherence_length_nm": 10000, "sommerfeld_coefficient_with_phonon_enhancement_mJ_per_K2_per_mol_of_formula_units": 1.5, "states_of_both_spins_at_fermi_level_per_eV_per_atom": 0.23, "plasma_energy_eV": 9.7, "root_mean_square_fermi_speed_1e6_m_per_s": 1.54, "coupling_weighted_logarithmic_mean_phonon_energy_meV": 9.1, "coupling_weighted_root_mean_square_phonon_energy_meV": 12, "lambda_times_mean_square_phonon_energy_meV2": 58, "phonon_energy_below_which_half_of_lambda_lies_meV": 8.9, "highest_phonon_energy_meV": 23}, "ground_state": {"method": "r²SCAN", "program": "dft", "energy_above_hull_meV_per_atom": 17, "magnetic_order": "none"}, "notes_on_the_results": {"notes": ["The anisotropic transition temperature is from equations that let the gap vary over the Fermi surface, and follow the density of states away from the Fermi level. At a quarter of that temperature, the middle 90% of the states at the Fermi level have gaps of 0.019 to 0.029 meV, a spread of 45% of their mean. With a transition under 1 K, that spread is unsure, and isn't among the values.", "With an eighth of the points on the mesh for the Fermi surface, λ comes out within 1%, and the transition within 0.1 K. The full mesh's density of states is within 3% of the converged one. There were 2 runs, in which the phonons' mesh, the k-points and the Fermi surface's mesh stood for supercells of the following widths. At 13, 40 and 98 Å, the softest phonons depended much on their interpolation, and λ was 0.40. The run at 16, 47 and 113 Å gave this result. At q = (0.5, 0, 0) and q = (0.5, 0.5, 0) in the reciprocal axes of the cell that is given, where a distortion would double the primitive cell, the phonons are merely interpolated, so an instability there could be missed.", "The remaining notes are on the crystal's structure and ground state.", "Another structure of this formula, one from the Materials Project in space group Pm, lies 8 meV per atom below the crystal."]}, "run_times": {"this_property": ["r²SCAN single point (2 atoms, 250 k-points): 3 s on 4 vCPUs (Intel Xeon 6975P-C).", "r²SCAN relaxation, 2 runs (2 atoms, 4 steps): 6 s (6,912 k-points) and 7 s (2,916 k-points) on 4 vCPUs.", "r²SCAN DFPT electron–phonon coupling with its ground state, Boltzmann resistivity and Eliashberg equations, 2 runs (2 atoms): 91 s (15×15×15 k-mesh, 5×5×5 q-mesh, 36×36×36 fine k- and q-mesh) and 2.5 min (1,458 k-points, 54-point q-mesh, 21,296-point fine k- and q-mesh) on 16 vCPUs (AMD EPYC).", "Together these used 66 vCPU-minutes."]}}